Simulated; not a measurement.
{"formula": "Ir3Zn", "space_group": "C2/m", "property": "Mössbauer parameters", "of": {"nucleus": "193Ir"}, "method": {"name": "r²SCAN", "program": "dft", "known_error": "These runs use's own PAW data, which differ from the ground state's."}, "notes": ["Spin–orbit coupling is left out, which can move the gradients at and beside Ir. In our tests it moved some heavy elements' by next to nothing, and Bi's in Bi₂Se₃ by over half.", "Where the asymmetry is near 1, the signs and Vzz's axis say little."], "structure": {"cell": {"a": 8.931, "b": 2.736, "c": 4.662, "beta": 99.48}, "sites": [["Ir", "2a", 0, 0, 0], ["Ir", "4i", 0.2545, 0, 0.7534], ["Zn", "2d", 0, 0.5, 0.5]], "relaxed_in": "r²SCAN", "starting_structure": "a calculated one from the Alexandria database"}, "values": {"sites": {"Ir1": {"isomer_shift_mm_per_s": -0.15, "quadrupole_splitting_mm_per_s": 1.96, "Vzz_1e21_V_per_m2": 12.6, "asymmetry": 0.24, "Vzz_axis": "at 31° to its shortest bond (to Ir)"}, "Ir2": {"isomer_shift_mm_per_s": 0.03, "quadrupole_splitting_mm_per_s": -0.71, "Vzz_1e21_V_per_m2": -4.16, "asymmetry": 0.82, "Vzz_axis": "at 69° to its shortest bond (to Zn)"}}, "mean_isomer_shift_mm_per_s": -0.03}, "ground_state": {"method": "r²SCAN", "program": "dft", "energy_above_hull_meV_per_atom": 34, "magnetic_order": "none"}, "notes_on_the_results": {"notes": ["The parameters are for atoms at rest. Velocities are for the γ ray of 73 keV. The splitting has the sign of eQVzz, for the ground level's tabulated quadrupole moment Q of +751 mb (Stone, IAEA, INDC(NDS)-0833, 2021). A site's number counts its element's sites in the structure's order.", "By Löwdin's projections in the DFT code, Ir1's d orbitals hold 8.05 electrons, and dxy + dx²−y² − (dxz + dyz)/2 − dz² is +0.37, with z along the axis of Vzz; Ir2's d orbitals hold 8.00 electrons, and dxy + dx²−y² − (dxz + dyz)/2 − dz² is +0.03, with z along the axis of Vzz. These counts move charge from anions to cations, so they compare only between sites with like neighbours, and to about 0.03 electron. A positive imbalance makes Vzz more positive, but uneven p orbitals, which aren't counted, often outweigh it.", "The isomer shift is against Ir metal, from the density at the nucleus by a straight line that is fitted to the measured shifts of 7 sites. So few sites make the known error itself unsure, and five of them are complex ions, which we calculated in salts of our own choice.", "The remaining notes are on the crystal's structure and ground state.", "The crystal lies 34 meV per atom above another structure of this formula, one from OQMD in space group Imm2."]}, "run_times": {"this_property": ["r²SCAN single point with electric field gradients (4 atoms, 19,000 k-points): 43 s on 16 vCPUs (Intel Xeon).", "r²SCAN single point with electric field gradients on a coarser k-mesh as a check (4 atoms, 7,290 k-points): 1.9 min on 4 vCPUs (Intel Xeon).", "r²SCAN single point (4 atoms, 3,960 k-points): 19 s on 16 vCPUs (Intel Xeon).", "Together these used 24 vCPU-minutes."]}}